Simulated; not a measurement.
{"formula": "Nb2GaC", "space_group": "R3m", "property": "electron–phonon coupling and superconductivity", "method": {"name": "Harmonic phonons and their coupling to the electrons by linear response in r²SCAN, without spin–orbit coupling, and then the isotropic Eliashberg equations, with an assumed μ* of 0.13, the conventional value (arXiv:cond-mat/9604124), which we take at the phonons' root mean square energy", "program": "dft", "known_error": "In our tests on 39 superconductors it gave 0.3 to 5.5 times the measured transition temperature, and typically 1.3 times, on 20 its λ was typically 1.5 times the value inferred from experiment, and a few metals that hardly superconduct, or don't, got transitions of up to 12 K."}, "notes": ["The mesh of phonons stands for a supercell 11 Å wide. The electrons' smearing of 0.4 eV, with which the phonons were calculated, can hide a weak charge-density wave. For the sums over the Fermi surface, the phonons and their coupling were interpolated onto a much denser mesh.", "Our own script gets the gap at 0 K, which is Δ and not 2Δ, from the isotropic transition by Mitrović's fit, the coherence length from that gap, and the penetration depth from λ and the plasma energy, as means over directions for a crystal without defects."], "caution": "Some of these results are doubtful; see the notes after them.", "structure": {"cell": {"a": 3.115, "c": 20.582}, "sites": [["Nb", "3a", 0, 0, 0], ["Nb", "3a", 0, 0, 0.2129], ["Ga", "3a", 0, 0, 0.4389], ["C", "3a", 0, 0, 0.6066]], "relaxed_in": "r²SCAN", "starting_structure": "a calculated one from the Alexandria database"}, "values": {"electron_phonon_coupling_lambda": 0.42, "lambda_by_the_element_that_moves": {"Nb": 0.24, "Ga": 0.12, "C": 0.06}, "three_lowest_branches_share_of_lambda_percent": 32, "most_strongly_coupled_share_of_the_zone_that_gives_half_of_lambda_percent": 35, "superconducting_temperature_K": 0.56, "superconducting_temperature_at_other_mu_star_K": {"0.10": 1.2, "0.16": 0.21}, "superconducting_temperature_anisotropic_K": 0.65, "superconducting_temperature_by_mcmillans_formula_K": 0.66, "superconducting_temperature_by_allen_and_dynes_formula_K": 0.67, "superconducting_gap_meV": 0.085, "london_penetration_depth_nm": 50, "coherence_length_nm": 910, "sommerfeld_coefficient_with_phonon_enhancement_mJ_per_K2_per_mol_of_formula_units": 5.9, "states_of_both_spins_at_fermi_level_per_eV_per_atom": 0.45, "plasma_energy_eV": 4.7, "root_mean_square_fermi_speed_1e6_m_per_s": 0.53, "coupling_weighted_logarithmic_mean_phonon_energy_meV": 23, "coupling_weighted_root_mean_square_phonon_energy_meV": 34, "lambda_times_mean_square_phonon_energy_meV2": 500, "phonon_energy_below_which_half_of_lambda_lies_meV": 23, "highest_phonon_energy_meV": 80}, "ground_state": {"method": "r²SCAN", "program": "dft", "energy_above_hull_meV_per_atom": 0, "magnetic_order": "none"}, "notes_on_the_results": {"notes": ["The density of states is averaged over much less than 0.1 eV, and a mean over that range differs from it.", "The anisotropic transition temperature is from equations that let the gap vary over the Fermi surface, and follow the density of states away from the Fermi level. At a quarter of that temperature, the middle 90% of the states at the Fermi level have gaps of 0.082 to 0.116 meV, a spread of 35% of their mean. With a transition under 1 K, that spread is unsure, and isn't among the values.", "With an eighth of the points on the mesh for the Fermi surface, λ comes out within 1%, and the transition within 0.1 K. The full mesh's density of states is within 3% of the converged one. The phonons' own mesh wasn't refined. The phonons were calculated directly at none of the wavevectors that would double the primitive cell, so an instability there could be missed."]}, "run_times": {"this_property": ["r²SCAN single point (4 atoms, 200 k-points): 5 s on 4 vCPUs (Intel Xeon).", "r²SCAN relaxation (4 atoms, 722 k-points, 3 steps): 14 s on 4 vCPUs (Intel Xeon).", "r²SCAN relaxation (4 atoms, 4,624 k-points, 2 steps): 23 s on 16 vCPUs (Intel Xeon).", "r²SCAN DFPT electron–phonon coupling with its ground state, Boltzmann resistivity and Eliashberg equations (4 atoms, 675 k-points, 25-point q-mesh, 12,800-point fine k- and q-mesh): 38 min on 16 vCPUs (Intel Xeon).", "Together these used 10 vCPU-hours."]}}